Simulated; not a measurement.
{"formula": "MgS", "space_group": "R3m", "property": "lattice thermal conductivity", "of": {"temperature_K": 600}, "method": {"name": "the phonons' Boltzmann equation with three-phonon, four-phonon and isotope scattering, and wave-like tunnelling between branches, on forces from r²SCAN", "program": "The DFT code, phono3py 4.13 and FourPhonon 1.3, with our own scripts for the force constants", "known_error": "In our test of r²SCAN near 300 K on 44 crystals that are bonded in three dimensions, it lay typically 13% above single crystals' measured values and 50% above polycrystals', and one in ten was off by a factor of 2."}, "notes": ["The conductivity is a mean over directions, for the perfect lattice as it is at 0 K, whether or not that survives to this temperature.", "The force constants were fitted to the forces in 86 randomly displaced supercells, with Born charges found by perturbation theory with r²SCAN.", "The strongest bonds set the cubic forces' share, which says little of a loosely held atom.", "The carriers' medians are weighted by the heat that each mode carries, and that of the free path needn't be the product of the other two. These medians follow whichever modes still carry the heat, so more scattering can raise them.", "Branches are counted from the lowest at each wavevector.", "The phonons' mesh has 507 wavevectors, and a listed mode's share of the heat is that of all its equivalent wavevectors together. The modes nearest Γ also stand for the longer waves that the mesh misses, so their shares, and those of the lowest frequencies, depend on the mesh. The four-phonon rates are sampled at random, so the lifetime and share of a mode that is scattered mostly that way can be far off.", "Tunnelling between branches is in the conductivity, and is left out of the shares of the heat and of the medians.", "An element's sites are numbered in the order in which the structure lists them.", "Wavevectors q are in the reciprocal axes of the conventional cell.", "The remaining notes are on the crystal's structure and ground state.", "The gap in r²SCAN is typically 20 to 30% too narrow, by our tests."], "caution": "Some of these results are doubtful; see the notes after them.", "values": {"conductivity_W_per_m_K": 13, "conductivity_by_axis_W_per_m_K": {"a": 14, "b": 14, "c": 12}, "isotopically_pure_conductivity_W_per_m_K": 13, "conductivity_in_100_nm_grains_W_per_m_K": 9.0, "conductivity_by_axis_within_one_100_nm_grain_W_per_m_K": {"a": 9.5, "b": 9.5, "c": 8.1}, "frequency_below_which_heat_is_carried_in_100_nm_grains_cm-1": {"50%": 117, "90%": 216}, "percent_of_heat_by_the_lowest_three_branches_in_100_nm_grains": 17, "lattice_thermal_diffusivity_mm2_per_s": 7.4, "isochoric_heat_capacity_MJ_per_m3_K": 1.76, "heat_carriers": {"median_free_path_nm": 26, "median_speed_km_per_s": 3.2, "median_lifetime_ps": 6.9, "percent_of_heat_capacity_that_carries_half_the_heat": 4.1}, "frequency_below_which_heat_is_carried_cm-1": {"50%": 97, "90%": 191}, "percent_of_heat_by_frequency_cm-1": {"0 to 25": 5, "25 to 50": 19, "50 to 75": 15, "75 to 100": 13, "100 to 125": 15, "125 to 150": 14, "150 to 175": 7, "175 to 200": 3, "200 to 225": 2, "225 to 250": 2, "over 250": 5}, "percent_of_heat_by_branch": {"1": 8, "2": 9, "3": 5, "4": 6, "5": 12, "6": 6, "7 to 48": 54}, "modes_that_carry_the_most_heat": [{"branch": 5, "at": "q = (1/13, 0, 0)", "equivalent_wavevectors": 6, "frequency_cm-1": 49, "speed_km_per_s": 6.4, "lifetime_ps": 49, "percent_of_heat": 4.7}, {"branch": 5, "at": "q = (1/13, 0, 1)", "equivalent_wavevectors": 6, "frequency_cm-1": 54, "speed_km_per_s": 6.2, "lifetime_ps": 30, "percent_of_heat": 2.2}, {"branch": 6, "at": "q = (0, 1/13, 1)", "equivalent_wavevectors": 6, "frequency_cm-1": 57, "speed_km_per_s": 6.6, "lifetime_ps": 26, "percent_of_heat": 2.1}, {"branch": 5, "at": "q = (0, 0, 1)", "equivalent_wavevectors": 2, "frequency_cm-1": 29, "speed_km_per_s": 6.8, "lifetime_ps": 95, "percent_of_heat": 1.9}, {"branch": 1, "at": "q = (1/13, 0, 0)", "equivalent_wavevectors": 6, "frequency_cm-1": 23, "speed_km_per_s": 3.0, "lifetime_ps": 72, "percent_of_heat": 1.6}, {"branch": 2, "at": "q = (1/13, 0, 0)", "equivalent_wavevectors": 6, "frequency_cm-1": 23, "speed_km_per_s": 3.2, "lifetime_ps": 58, "percent_of_heat": 1.4}, {"branch": 2, "at": "q = (1/13, 0, 1)", "equivalent_wavevectors": 6, "frequency_cm-1": 27, "speed_km_per_s": 3.2, "lifetime_ps": 67, "percent_of_heat": 1.3}, {"branch": 2, "at": "q = (1/13, 1/13, 1)", "equivalent_wavevectors": 12, "frequency_cm-1": 44, "speed_km_per_s": 3.1, "lifetime_ps": 36, "percent_of_heat": 1.0}], "heat_capacity_weighted_anharmonic_linewidth_percent_of_frequency": 1.9, "that_linewidth_without_four_phonon_scattering_percent": 0.8, "cubic_forces_at_classical_thermal_displacements_percent_of_harmonic": 29, "four_phonon_percent_of_heat_carrying_phonons_scattering": 23, "tunnelling_percent_of_conductivity": 4}, "structure": {"cell": {"a": 4.021, "c": 77.766}, "sites": [["Mg", "3a", 0, 0, 0], ["Mg", "3a", 0, 0, 0.0832], ["Mg", "3a", 0, 0, 0.1664], ["Mg", "3a", 0, 0, 0.2496], ["Mg", "3a", 0, 0, 0.6248], ["Mg", "3a", 0, 0, 0.7083], ["Mg", "3a", 0, 0, 0.7915], ["Mg", "3a", 0, 0, 0.8747], ["S", "3a", 0, 0, 0.0316], ["S", "3a", 0, 0, 0.1148], ["S", "3a", 0, 0, 0.198], ["S", "3a", 0, 0, 0.2812], ["S", "3a", 0, 0, 0.6564], ["S", "3a", 0, 0, 0.7398], ["S", "3a", 0, 0, 0.823], ["S", "3a", 0, 0, 0.9062]], "relaxed_in": "r²SCAN", "starting_structure": "a guess, made by putting other elements into another crystal's structure, and relaxing or resizing it with learned potentials"}, "ground_state": {"method": "r²SCAN", "program": "dft", "energy_above_hull_meV_per_atom": 25, "magnetic_order": "none"}, "notes_on_the_results": {"notes": ["The conductivity would be 35% higher without four-phonon scattering, and 5% lower in the relaxation-time approximation.", "Our own correction for the longest sound waves, which phono3py's mesh samples poorly, gives 7% of the conductivity.", "The grains' walls are taken to scatter every phonon. The conductivity in grains includes 0.53 W/(m K) of tunnelling, which was calculated again with the walls' scattering added to the modes' widths. The values by axis within one grain include tunnelling.", "Tunnelling isn't calculated again for the mean values without four-phonon scattering and with one isotope of each element, but is held at 0.53 W/(m K).", "By the fitted force constants, the lowest optical mode at Γ is 38 cm⁻¹, moving the atoms mostly perpendicular to c, with 57% of its kinetic energy on S (12% on S3 and 12% on S5) and 43% on Mg; and the lowest mode of the waves that double the cell, at q = (0, 0, 3/2), is 19 cm⁻¹, moving the atoms mostly perpendicular to c, with 57% of its kinetic energy on S (14% on S2 and 12% on S7) and 43% on Mg (11% on Mg7). Under 40 cm⁻¹ the fit can be off by tens of cm⁻¹, and can hide a weak instability. A mode can be low because its atoms are heavy, so these shares needn't show which atom is held most loosely.", "In its harmonic spectrum, by frozen waves, a mode at Γ or on the zone's boundary is too soft, beside the calculation's noise, to be sure of its frequency or that it's real.", "The remaining notes are on the crystal's structure and ground state.", "The crystal lies 25 meV per atom above another structure of this formula, a measured one (COD 9008672) in space group Fm-3m."]}, "run_times": {"this_property": ["Drawing of randomly displaced supercells: 1 s on 4 vCPUs (Intel Xeon).", "r²SCAN single point, 90 runs: from 4 s (64 atoms, 4 k-points) to 61 s (48 atoms, 16 k-points) on 16 vCPUs, summing to 18 min.", "r²SCAN DFPT permittivity and Born charges with their ground state (16 atoms, 49 k-points, further k-points of its own for the field's response): 40 s on 16 vCPUs (Intel Xeon).", "phono3py and FourPhonon, phonon Boltzmann transport with three-phonon scattering and randomly sampled four-phonon processes, after a fit of force constants to given forces (16 atoms, 507 three-phonon q-points): 4.1 min on 16 vCPUs (Intel Xeon).", "Together these used 6.0 vCPU-hours."]}}